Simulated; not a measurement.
{"formula": "MgRh4Ir3", "space_group": "C2/m", "property": "plasma frequency and Fermi velocity", "method": {"name": "r²SCAN", "program": "The DFT code and BoltzTraP2 26.3.1", "known_error": "In our tests on 28 metals, its plasma frequencies missed the measured ones by 13% in the median and were mostly too high, most of all in the magnets Fe and FeSn, at 1.7 and 2.6 times the measured."}, "notes": ["BoltzTraP2 interpolated the bands from 4017 irreducible k-points. The sums over the Fermi surface are at 300 K, without spin–orbit coupling. The plasma frequency is Drude's, unscreened. All electrons are taken to have one mean free path λ, which isn't calculated. Correlations that make electrons heavier are left out."], "structure": {"cell": {"a": 9.376, "b": 5.418, "c": 4.699, "beta": 109.51}, "sites": [["Mg", "2a", 0, 0, 0], ["Rh", "4e", 0.25, 0.25, 0], ["Rh", "4i", 0.2525, 0, 0.5117], ["Ir", "2b", 0, 0.5, 0], ["Ir", "4h", 0, 0.2544, 0.5]], "relaxed_in": "r²SCAN", "starting_structure": "a calculated one from the Alexandria database"}, "values": {"plasma_frequency_eV": 5.75, "rms_fermi_velocity_1e5_m_per_s": 4.64, "resistivity_times_mean_free_path_1e-16_ohm_m2": 7.48, "lowest_plasma_frequency_eV": 4.75, "highest_plasma_frequency_eV": 6.38, "resistivity_times_mean_free_path_along_best_axis_1e-16_ohm_m2": 6.29, "resistivity_times_mean_free_path_along_worst_axis_1e-16_ohm_m2": 10.1}, "ground_state": {"method": "r²SCAN", "program": "dft", "energy_above_hull_meV_per_atom": 31, "magnetic_order": "none"}, "notes_on_the_results": {"notes": ["The plasma frequency is 6.38 eV along b, 5.98 at 6° from a and 4.75 at 6° from the normal to the ab plane, with a root mean square of 5.75. On their own k-mesh, these sums have 0.83 states per eV and atom at the Fermi level.", "The resistivity times λ is 6.29 × 10⁻¹⁶ Ω m² along b, 7.01 at 5° from a and 10.1 at 5° from the normal to the ab plane, with a harmonic mean of 7.48."]}, "run_times": {"this_property": ["r²SCAN single point with band energies, 11 runs (8 atoms, 432 k-points): from 9 s (bands at 184 k-points) to 18 s (bands at 1,004 k-points) on 16 vCPUs (AMD EPYC), summing to 2.6 min.", "BoltzTraP2, band interpolation and Boltzmann transport, 3 runs (8 atoms, 9 bands): from 6 s (184 irreducible k-points) to 17 s (1,539 irreducible k-points) on 4 vCPUs (AMD EPYC), summing to 30 s.", "BoltzTraP2, band interpolation and Boltzmann transport (8 atoms, 9 bands, 4,017 irreducible k-points): 40 s on 32 vCPUs (Intel Xeon).", "Together these used 65 vCPU-minutes."]}}